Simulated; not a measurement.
{"fragment": "SiI2OCH(CH3)2", "formula": "SiC3H7OI2", "face": "C49-TiSi₂(021)", "about": "Part of a network of reactions for the thermal atomic layer deposition of TiSi2 on itself. The slab was cut from the crystal at rev-vdW-DF2's lattice (a = 3.537, b = 13.585, c = 3.572 Å), and is 8.6 Å thick, with its lowest 56% of atoms held and Si outermost. In rev-vdW-DF2 it had the lowest surface energy, by only 0.1%, of 34 endings of 9 low-index faces that aren't polar, each in its smallest cell, at chemical potentials midway between those of the film's equilibria with its two neighbouring solids. In rev-vdW-DF2's tests of this slab with Cl, CO and an adatom, a finer k-mesh than the energies' moved an energy of adsorption by up to 0.010 eV (0.7%), a wider cell (where the site was the same) by 0.01 eV (0.8%), and more held layers by 0.04 eV (3.3%), where the percentages are of those energies' mean size. By rev-vdW-DF2's static energies this ending would take up more Si even at the film's Si-poor limit, so a lone fragment here binds to a face that would probably be partly covered. The solid TiSi2 of a cycle's reactions is the usual form, against which this one's static energy is -0.015 eV an atom in rev-vdW-DF2. The film is taken to be this form of the crystal, though it may grow in another, or be amorphous.", "method": "Plane-wave PAW DFT. rev-vdW-DF2 made the structures and vibrations, from starts that learned potentials proposed, and r²SCAN+rVV10, optB88-vdW and RPBE are single points on those structures. optB88-vdW is close kin to rev-vdW-DF2, so their agreement shows little, and RPBE has no dispersion, so it binds large fragments too weakly. A star marks what is adsorbed. Each fragment is alone in its cell on a clean face, where a film that grows is crowded and rough. Energies are electronic, with no zero-point energy unless they say so. The slab is Ti30Si60, with its lowest 50 atoms held, in a cell of 1.36 nm² by 27.5 Å, with a dipole correction. Its k-mesh is 2×2 shifted for structures and 3×3 for energies, which are extrapolated from a Gaussian smearing of 0.2 eV. Each energy had a search for lower electronic states. rev-vdW-DF2's also tested for a magnet, and the other methods have spin only where it found one. Free molecules and solids were relaxed in rev-vdW-DF2 too, in cells and meshes of their own, and each method has one cutoff for them and the slab. Atoms count as bonded within 1.22 times the sum of their covalent radii plus 0.1 Å, and hollows of different stacking aren't told apart. Wavenumbers are with the slab held still, so by the reduced mass the stretch of a bond to one of its atoms is too low, by up to about half where that atom is much the lighter.", "search": "The learned potential PET-MAD relaxed 112 starts, which were made by docking it at random sites. It then tried 96 changes to the lowest. Another learned potential relaxed 144 more starts. DFT relaxed 5 of the proposed structures.", "known_errors": ["Against 9 binding energies of H, O and small molecules on Ru, Rh and Ir, derived from measurements, the mean absolute error was 0.33 eV (29% of the mean size) in rev-vdW-DF2, 0.49 (43%) in r²SCAN+rVV10, 0.33 (29%) in optB88-vdW and 0.29 (25%) in RPBE. In rev-vdW-DF2, all of them were too strong. RPBE's error is mostly that of NH₃ and two alkanes, which it binds too weakly or not at all. In rev-vdW-DF2, 7 differences between them of over 0.2 eV (0.61 on average) were 25% off, and 100% had the right sign. So rev-vdW-DF2 missed our pass mark (0.2 eV and 25%, with differences under 50% off and 85% right in sign). Trends between faces are barely tested. No measured case had a halogen, a precursor or a large ligand, or was on Mo or a compound.", "A random 75 early fragments were searched again, about three times as hard and from another seed. In rev-vdW-DF2 that found a state over 0.1 eV lower (3% of a mean formation energy) in 6 of them, by at most 0.8 eV. The larger ones among them had had about 50 to 65 starts on PET-MAD, where later ones have 112."], "first_starts_that_became_something_else_on_PET-MAD": {"SiIOCH(CH3)2* + I*": 42, "SiOCH(CH3)2* + 2 I*": 12}, "formation_energy_eV": {"reaction": "3 CH4(g) + H2O(g) + SiH4(g) + 2 HI(g) → SiI2OCH(CH3)2* + 6.5 H2(g)", "rev-vdW-DF2": -1.39, "r²SCAN+rVV10": -1.3, "optB88-vdW": -1.61, "RPBE": 0.7, "range": "2.31 eV, 185% of their mean size (0.31 eV without RPBE)", "signs": "differ, but only by RPBE's"}, "in_rev-vdW-DF2": {"bonded": "Si to 1 Si", "bonds_to_the_slab_Å": {"Si12–Si(s)": [2.34]}, "own_bonds_Å": {"C1–C5": 1.52, "C5–C7": 1.52, "C5–O11": 1.47, "O11–Si12": 1.64, "Si12–I13": 2.5, "Si12–I14": 2.51}, "bader_charge_e": -0.24, "bader_charges_e": {"C1": 0.03, "C5": 0.45, "C7": 0.03, "O11": -1.36, "Si12": 1.51, "I13": -0.47, "I14": -0.47}, "work_function_eV": {"clean": 4.95, "with_it": 4.59}, "largest_move_of_a_slab_atom_Å": 0.22, "wavenumbers_cm-1": "7i 20 21 41 49 52 64 73 92 127 152 219 230 276 337 341 393 421 454 697 870 904 915 959 1084 1123 1158 1311 1335 1350 1365 1423 1426 1437 1449 2907 2937 2944 3005 3012 3021 3026", "poses_and_their_eV_above_it_on_the_structures_mesh": [["O to 1 Si; Si to 1 Si and 1 Ti; I to 1 Si", -0.02], ["Si to 1 Si", 0.0], ["O to 1 Si; Si to 3 Si and 1 Ti; I to 1 Si", 0.08]], "structure_Å": "C1 0.00 0.00 3.55; H2 -0.11 -1.08 3.41; H3 0.42 0.19 4.55; H4 0.71 0.38 2.80; C5 -1.34 0.70 3.41; H6 -2.03 0.33 4.19; C7 -1.25 2.21 3.50; H8 -2.24 2.68 3.37; H9 -0.57 2.60 2.73; H10 -0.86 2.50 4.49; O11 -1.91 0.36 2.10; Si12 -3.26 -0.55 1.87; I13 -5.17 0.52 3.07; I14 -3.01 -2.78 3.00; Si(s) -3.62 -0.89 -0.42"}, "run_times": ["a search for a fragment's poses with the learned potential PET-MAD (104 atoms): 1,087 s on 16 vCPUs (AMD EPYC).", "relaxations with a learned potential, and not DFT (104 atoms): 27 s on one shared H100.", "rev-vdW-DF2 relaxation of a slab, 6 runs (90 to 104 atoms): 52 to 891 s each on 16 vCPUs (AMD EPYC, Intel Xeon).", "rev-vdW-DF2 single point on a slab, with a search for lower electronic states, 4 runs (90 to 104 atoms): 22 to 571 s each on 16 vCPUs (AMD EPYC, Intel Xeon).", "r²SCAN+rVV10 single point on a slab, with a search for lower electronic states, 2 runs (90 to 104 atoms): 124 to 209 s each on 16 vCPUs (AMD EPYC).", "optB88-vdW single point on a slab, with a search for lower electronic states, 2 runs (90 to 104 atoms): 68 to 120 s each on 16 vCPUs (Intel Xeon).", "RPBE single point on a slab, with a search for lower electronic states, 2 runs (90 to 104 atoms): 38 to 157 s each on 16 vCPUs (AMD EPYC, Intel Xeon).", "rev-vdW-DF2 force constants of an adsorbate by finite differences in the DFT code, 3 runs (104 atoms): 528 to 1,088 s each on 16 vCPUs (AMD EPYC, Intel Xeon)."]}